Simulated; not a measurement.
{"formula": "Cr2ZrS4", "space_group": "C2/m", "property": "lattice thermal conductivity", "of": {"temperature_K": 600}, "method": {"name": "the phonons' Boltzmann equation with three-phonon, four-phonon and isotope scattering but none by electrons or spins, and wave-like tunnelling between branches, on forces from r²SCAN", "program": "The DFT code, phono3py 4.13 and FourPhonon 1.3, with our own scripts for the force constants", "known_error": "In our test on six metals, against the lattice's part in published calculations that have the electrons' scattering, three came within 15% and three were about 2 to 4 times too high, and four carbides and nitrides that we checked for their high values were 4 to 9 times too high."}, "notes": ["The crystal is taken as perfectly ordered, and any mixing of its elements on one kind of site, as in a solid solution, would usually lower the conductivity, and greatly if their masses differ widely.", "The conductivity is a mean over directions, for the perfect lattice as it is at 0 K, whether or not that survives to this temperature.", "The force constants were fitted to the forces in 206 randomly displaced supercells, without the long-range forces of Born charges, which need a gap.", "The forces are those of the ferromagnetic state that was calculated, at 0 K. Heat that the spins carry is left out, and so is their scattering of phonons. That scattering would lower the lattice's part, above all where the spins are disordered.", "In r²SCAN the crystal has no gap, or one of under 0.1 eV. Heat that electrons carry, which is most of a good metal's, is left out, and so is their scattering of phonons. In our test, InAs, InSb and black phosphorus, whose calculated gaps are under 0.1 eV, came within 13% of their measured conductivities. Cu, TiC and θ-TaN came within 15% of the lattice's part in published calculations that have that scattering, but W was 4 times as high. Al was about 2 to 3.5 times as high as published even without it. TiN, HfN, TaC and NbC, which were checked for their high values, were 4 to 9 times as high as published lattice parts.", "The strongest bonds set the cubic forces' share, which says little of a loosely held atom.", "The carriers' medians are weighted by the heat that each mode carries, and that of the free path needn't be the product of the other two. These medians follow whichever modes still carry the heat, so more scattering can raise them.", "Branches are counted from the lowest at each wavevector.", "The phonons' mesh has 1,530 wavevectors, and a listed mode's share of the heat is that of all its equivalent wavevectors together. The modes nearest Γ also stand for the longer waves that the mesh misses, so their shares, and those of the lowest frequencies, depend on the mesh.", "Tunnelling between branches is in the conductivity, and is left out of the shares of the heat and of the medians.", "An element's sites are numbered in the order in which the structure lists them.", "The heat capacity and the diffusivity too are the vibrations' alone.", "The supercells' electrons are smeared by 0.2 eV, which weakens any anomaly that comes from the Fermi surface.", "Wavevectors q are in the reciprocal axes of the conventional cell.", "The remaining notes are on the crystal's structure and ground state.", "Without a U, r²SCAN can turn an insulating sulfide or selenide with moments into a metal, as r²SCAN did GaV₄S₈ in our tests, though most such metals had no gap in HSE06 either.", "r²SCAN can give a metal moments that are too large, or that the real one lacks, and can choose the wrong order."], "caution": "Some of these results are doubtful; see the notes after them.", "values": {"conductivity_W_per_m_K": 2.3, "conductivity_by_axis_W_per_m_K": {"a": 2.1, "b": 2.5, "c": 1.9}, "principal_conductivities_W_per_m_K": [1.8, 2.5, 2.5], "isotopically_pure_conductivity_W_per_m_K": 2.3, "conductivity_in_100_nm_grains_W_per_m_K": 1.8, "conductivity_by_axis_within_one_100_nm_grain_W_per_m_K": {"a": 1.6, "b": 2.2, "c": 1.4}, "frequency_below_which_heat_is_carried_in_100_nm_grains_cm-1": {"50%": 74, "90%": 161}, "percent_of_heat_by_the_lowest_three_branches_in_100_nm_grains": 79, "lattice_thermal_diffusivity_mm2_per_s": 1.1, "isochoric_heat_capacity_MJ_per_m3_K": 2.17, "heat_carriers": {"median_free_path_nm": 14, "median_speed_km_per_s": 3.2, "median_lifetime_ps": 3.9, "percent_of_heat_capacity_that_carries_half_the_heat": 0.87}, "frequency_below_which_heat_is_carried_cm-1": {"50%": 65, "90%": 150}, "percent_of_heat_by_frequency_cm-1": {"0 to 20": 3, "20 to 40": 27, "40 to 60": 17, "60 to 80": 17, "80 to 100": 12, "100 to 120": 8, "120 to 140": 5, "140 to 160": 4, "160 to 180": 4, "over 180": 5}, "percent_of_heat_by_branch": {"1": 27, "2": 30, "3": 26, "4": 4, "5": 3, "6": 2, "7 to 21": 7}, "modes_that_carry_the_most_heat": [{"branch": 3, "at": "q = (1/5, 0, 0)", "equivalent_wavevectors": 2, "frequency_cm-1": 33, "speed_km_per_s": 6.0, "lifetime_ps": 30, "percent_of_heat": 3.7}, {"branch": 2, "at": "q = (1/5, 1/17, 0)", "equivalent_wavevectors": 4, "frequency_cm-1": 29, "speed_km_per_s": 3.8, "lifetime_ps": 28, "percent_of_heat": 2.5}, {"branch": 3, "at": "q = (0, 1/17, 0)", "equivalent_wavevectors": 2, "frequency_cm-1": 35, "speed_km_per_s": 6.0, "lifetime_ps": 18, "percent_of_heat": 2.3}, {"branch": 2, "at": "q = (1/5, 0, −1/9)", "equivalent_wavevectors": 2, "frequency_cm-1": 22, "speed_km_per_s": 3.3, "lifetime_ps": 50, "percent_of_heat": 2.2}, {"branch": 2, "at": "q = (0, 1/17, 1/9)", "equivalent_wavevectors": 4, "frequency_cm-1": 33, "speed_km_per_s": 3.8, "lifetime_ps": 22, "percent_of_heat": 2.0}, {"branch": 3, "at": "q = (1/5, 1/17, −1/9)", "equivalent_wavevectors": 4, "frequency_cm-1": 50, "speed_km_per_s": 5.6, "lifetime_ps": 8.9, "percent_of_heat": 1.8}, {"branch": 1, "at": "q = (1/5, 0, −1/9)", "equivalent_wavevectors": 2, "frequency_cm-1": 20, "speed_km_per_s": 3.1, "lifetime_ps": 42, "percent_of_heat": 1.6}, {"branch": 3, "at": "q = (0, 0, 1/9)", "equivalent_wavevectors": 2, "frequency_cm-1": 39, "speed_km_per_s": 5.9, "lifetime_ps": 11, "percent_of_heat": 1.5}], "heat_capacity_weighted_anharmonic_linewidth_percent_of_frequency": 4.1, "cubic_forces_at_classical_thermal_displacements_percent_of_harmonic": 28, "four_phonon_percent_of_heat_carrying_phonons_scattering": 6, "tunnelling_percent_of_conductivity": 10}, "structure": {"cell": {"a": 13.444, "b": 3.519, "c": 6.187, "beta": 117.25}, "sites": [["Cr", "4i", 0.2605, 0, 0.2734], ["Zr", "2a", 0, 0, 0], ["S", "4i", 0.1336, 0, 0.4577], ["S", "4i", 0.3624, 0, 0.0261]], "relaxed_in": "r²SCAN", "starting_structure": "a guess, made by putting other elements into another crystal's structure, and relaxing or resizing it with learned potentials"}, "ground_state": {"method": "r²SCAN", "program": "dft", "energy_above_hull_meV_per_atom": 47, "magnetic_order": "ferromagnetic"}, "notes_on_the_results": {"notes": ["The direction of the lowest principal value lies 18° from c.", "The conductivity would be 7% higher without four-phonon scattering, and 1% lower in the relaxation-time approximation.", "Our own correction for the longest sound waves, which phono3py's mesh samples poorly, gives 11% of the conductivity.", "The grains' walls are taken to scatter every phonon. The conductivity in grains includes 0.22 W/(m K) of tunnelling, which was calculated again with the walls' scattering added to the modes' widths. The values by axis within one grain include tunnelling.", "Tunnelling isn't calculated again for the mean values without four-phonon scattering and with one isotope of each element, but is held at 0.22 W/(m K).", "By the fitted force constants, the lowest optical mode at Γ is 115 cm⁻¹, moving the atoms mostly along b, with 49% of its kinetic energy on Zr, 25% on Cr and 25% on S (19% on S1); and the lowest mode of the waves that double the cell, at q = (1, 0, 1/2), is 58 cm⁻¹, with 34% of its kinetic energy on Zr, 34% on S (23% on S1 and 11% on S2) and 32% on Cr. A mode can be low because its atoms are heavy, so these shares needn't show which atom is held most loosely.", "At 600 K its phonons are strongly damped. Heat then also shifts their frequencies, which is left out, and can change the value by a third or more.", "A separate calculation of its harmonic spectrum, by frozen waves, found no imaginary mode at its own wavevectors."]}, "run_times": {"this_property": ["Drawing of randomly displaced supercells: 1 s on 4 vCPUs (AMD EPYC).", "r²SCAN single point, 210 runs (spin-polarised): from 11 s (21 atoms, 36 k-points) to 94 s (35 atoms, 42 k-points) on 16 vCPUs, summing to 2.1 h.", "phono3py and FourPhonon, phonon Boltzmann transport with three-phonon scattering and randomly sampled four-phonon processes, after a fit of force constants to given forces (7 atoms, 1,530 three-phonon q-points): 5.5 min on 16 vCPUs (Intel Xeon).", "Together these used 35 vCPU-hours."]}}